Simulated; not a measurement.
{"formula": "Li4WO5", "space_group": "P-1", "property": "band gap under pressure", "method": {"name": "r²SCAN, from cells of slightly less and more volume with the shape and atoms relaxed, at 0 K", "program": "dft", "known_error": "In our tests of r²SCAN on nine mostly stiff crystals without moments, the gap's dE/d ln V was on average 1.0 eV from the measured one and its dE/dP 7 meV per GPa, though a soft crystal's error per GPa can be many times that."}, "notes": ["The slopes leave out spin–orbit coupling, which can change them.", "The remaining notes are on the crystal's structure and ground state.", "In a wide-gap oxide of Ti, V, Nb, Ta, Mo or W, the gap in r²SCAN is typically 0 to 15% below the measured edge of absorption, by our tests."], "caution": "Some of these results are doubtful; see the notes after them.", "values": {"gap_slope_with_pressure_meV_per_GPa": 5.6, "gap_slope_with_log_volume_eV": -0.52, "least_direct_gap_slope_with_log_volume_eV": -0.06, "hydrostatic_bulk_modulus_GPa": 92.5}, "structure": {"cell": {"a": 5.059, "b": 5.094, "c": 7.703, "alpha": 108.5, "beta": 101.8, "gamma": 101.29}, "sites": [["Li", "1a", 0, 0, 0], ["Li", "1f", 0.5, 0, 0.5], ["Li", "2i", 0.0703, 0.1929, 0.6977], ["Li", "2i", 0.1945, 0.3846, 0.3893], ["Li", "2i", 0.2788, 0.5965, 0.0982], ["W", "2i", 0.3917, 0.7795, 0.7821], ["O", "2i", 0.0737, 0.6094, 0.8451], ["O", "2i", 0.1663, 0.8118, 0.5722], ["O", "2i", 0.2779, 0.0107, 0.249], ["O", "2i", 0.3684, 0.1752, 0.9583], ["O", "2i", 0.4494, 0.4313, 0.664]], "relaxed_in": "r²SCAN", "starting_structure": "a calculated one from the Open Quantum Materials Database"}, "ground_state": {"method": "r²SCAN", "program": "dft", "energy_above_hull_meV_per_atom": 0, "band_gap_eV": 3.98, "band_gap_with_spin_orbit_eV": 3.91, "magnetic_order": "none"}, "notes_on_the_results": {"notes": ["With 2% less and more volume (steps of 0.02 in ln V), and the shape and atoms relaxed, the pressure changes by +1.96 and −1.74 GPa, which is a bulk modulus of 92.5 GPa. Each 1% of volume changes a by 0.30%, b by 0.45% and c by 0.25%, and the angles too.", "The r²SCAN gap changes by +12 meV when squeezed and by −9 meV when stretched, so dE/d ln V is −0.52 eV and dE/dP is 5.6 meV per GPa.", "The least direct gap changes by +2 meV when squeezed and by 0 meV when stretched, so its dE/d ln V is −0.06 eV and its dE/dP is 0.7 meV per GPa. The two sides differ, so that slope is rough.", "A slope of under 1 eV in the volume is within the method's error, so even its sign is unsure.", "The remaining notes are on the crystal's structure and ground state.", "Learned potentials relaxed some other structures of this formula and put them higher, and DFT didn't calculate them, so one may still be lower."]}, "run_times": {"this_property": ["r²SCAN relaxation in a fixed cell, 9 runs (20 atoms, 216 k-points): from 13 s (5 steps) to 34 s (6 steps) on 16 vCPUs (AMD EPYC), summing to 3.8 min.", "r²SCAN single point with band energies, 3 runs (20 atoms, bands at 94 k-points): from 9 s to 11 s (both of those: 72 k-points) on 16 vCPUs (AMD EPYC), summing to 30 s.", "Together these used 69 vCPU-minutes."]}}